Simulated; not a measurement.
{"material": "amorphous Hf₀.₇Tb₀.₃O₁.₈₅ on GaN", "family": "amorphous insulators on GaN and silicon carbide", "design": {"channel": "GaN", "host": "Hf", "guest": "Tb", "share": 0.3, "nitrogen": 0}, "what": "one cell of amorphous Hf₀.₇Tb₀.₃O₁.₈₅", "formula": "Hf24Tb10O63", "method": "Quenched from the melt with the learned potential PET-MAD, which also gave the vibrations, and relaxed with its cell in r²SCAN (our DFT code). The gap with vibrations is from one snapshot, so its difference from the gap at rest is noisy. A gap is at Γ. It passes over one filled level for every 20 anions, and up to as many empty ones that are spread over fewer than ten atoms. The optical permittivity is from r²SCAN in VASP.", "check_against_measurements": {"summary": "Barriers for holes were compared with 18 photoemission values from three groups, mostly of simple oxides on GaN. A change of insulator within one group's values was 0.63 eV off, against 1.03 eV for predicting no change, but among the metal oxides alone it was hardly better than predicting no change. Barriers for electrons failed the same check (1.6 eV off, no better than no change), and oxynitrides, the interface's own dipole and the other properties are unchecked.", "properties": {"barrier for holes": {"bar": "missed, with an error in a change of 0.63 eV, where 0.5 was allowed and predicting no change gives 1.03", "least_change_taken_as_resolved": "0.65 eV"}}, "failed": {"barrier for electrons": "an error in a change of 1.63 eV, against a bar of 0.50 and 1.60 for predicting no change"}}, "known_limit": "Against 12 measured cases on GaN and SiC, ten of this method's conduction edges were within about 0.8 eV, as often high as low. MgO's was about 3 eV too low, and that of an oxide of Al and Ti 1.5 eV too high. So a change in the barrier for electrons between insulators was no better than predicting none. Where our DFT code holds a lanthanide's 4f shell in the core, it uses pslibrary's PAW files with an added f projector. That projector was set by agreement with VASP, so a repeat in VASP isn't wholly independent.", "caveats": ["The learned potential treated Tb as Y. DFT has Tb with its 4f shell in the core, so the edges leave out any 4f levels.", "By our own rule, a cell is partly crystallised if its cations' strongest Bragg peak is over half a perfect crystal's. Glassy ones have 0.15 to 0.4 of it, and some lie between.", "The hybrid's gaps of these glasses can miss those of real films by about 2 eV either way. Silica's is 9.9 eV against a measured 8.9 (Afanas'ev and Stesmans, 2000), and MgO's barriers on GaN are 2.3 eV for holes and 0.1 for electrons, against a measured 1.2 and 2.8 (Supardan and colleagues, 2019)."], "quench_ps": 13.8, "partly_crystallised": true, "density_g_cm3": 8.865, "optical_permittivity_zz": 4.046, "gap_ev": {"r2scan": 4.622, "hse06": 5.713, "dielectric_dependent_pbe0": 6.451, "dielectric_dependent_pbe0_with_vibrations": 6.302}, "cations": {"Hf": {"anions_around": 6.458, "median_bond_angstrom": 2.115}, "Tb": {"anions_around": 7.1, "median_bond_angstrom": 2.35}}, "largest_force_left_ev_angstrom": 0.029, "structure_from_learned_potential": {"lattice_angstrom": [[10.854, 0.0, 0.0], [0.0, 10.854, 0.0], [0.0, 0.0, 10.854]], "sites_fractional": [["O", 0.2123, 0.6021, 0.8502], ["Hf", 0.0058, 0.8046, 0.4057], ["Hf", 0.4426, 0.7602, 0.5417], ["Hf", 0.7994, 0.7971, 0.0966], ["O", 0.4061, 0.5042, 0.0168], ["O", 0.3509, 0.5812, 0.2352], ["O", 0.2881, 0.2819, 0.0631], ["Hf", 0.2572, 0.4591, 0.1173], ["O", 0.7618, 0.8934, 0.9174], ["Tb", 0.7076, 0.6312, 0.3945], ["O", 0.0659, 0.1556, 0.9527], ["O", 0.1516, 0.8906, 0.2787], ["Hf", 0.3205, 0.2708, 0.6321], ["O", 0.4162, 0.0231, 0.2791], ["O", 0.3572, 0.8021, 0.3751], ["O", 0.2732, 0.1668, 0.4824], ["O", 0.573, 0.5147, 0.2736], ["Tb", 0.6534, 0.3389, 0.2019], ["O", 0.4986, 0.2888, 0.3334], ["O", 0.5159, 0.9466, 0.8974], ["O", 0.7871, 0.1898, 0.0742], ["Hf", 0.6668, 0.9932, 0.5368], ["O", 0.8234, 0.4851, 0.2866], ["Hf", 0.8191, 0.0699, 0.2315], ["O", 0.1444, 0.613, 0.1085], ["Tb", 0.1544, 0.5642, 0.6562], ["Hf", 0.9388, 0.0682, 0.5412], ["O", 0.528, 0.2119, 0.1037], ["O", 0.2701, 0.3545, 0.7923], ["Tb", 0.657, 0.289, 0.6729], ["O", 0.824, 0.9229, 0.6352], ["O", 0.0596, 0.4066, 0.1233], ["O", 0.0773, 0.7477, 0.5879], ["O", 0.0164, 0.0695, 0.7036], ["Tb", 0.1549, 0.9231, 0.6848], ["Hf", 0.2767, 0.192, 0.9044], ["O", 0.91, 0.6493, 0.0253], ["O", 0.6603, 0.0342, 0.3543], ["O", 0.4659, 0.7075, 0.8854], ["Hf", 0.2698, 0.9888, 0.4], ["O", 0.7751, 0.1522, 0.5505], ["O", 0.7406, 0.1509, 0.813], ["O", 0.5564, 0.8632, 0.6703], ["Hf", 0.9569, 0.2744, 0.0453], ["Hf", 0.5578, 0.8989, 0.2706], ["Hf", 0.9909, 0.5596, 0.2283], ["Hf", 0.5348, 0.6079, 0.1182], ["O", 0.5378, 0.6103, 0.4968], ["O", 0.2812, 0.3654, 0.2796], ["Hf", 0.2496, 0.7378, 0.2195], ["O", 0.2657, 0.1076, 0.7279], ["O", 0.0333, 0.4317, 0.3673], ["O", 0.6555, 0.7372, 0.2215], ["O", 0.1872, 0.819, 0.0373], ["O", 0.6706, 0.6915, 0.9955], ["Tb", 0.6241, 0.1067, 0.9679], ["Hf", 0.4344, 0.0112, 0.7314], ["O", 0.867, 0.7079, 0.5002], ["O", 0.9017, 0.7318, 0.2544], ["O", 0.8766, 0.3909, 0.9281], ["O", 0.5395, 0.1063, 0.6095], ["O", 0.34, 0.6333, 0.6321], ["O", 0.6802, 0.9594, 0.1379], ["Hf", 0.3885, 0.2018, 0.2185], ["Tb", 0.8963, 0.0292, 0.8545], ["Hf", 0.7574, 0.5244, 0.9077], ["O", 0.2981, 0.0349, 0.0075], ["O", 0.6586, 0.4756, 0.0552], ["O", 0.9861, 0.164, 0.2025], ["O", 0.2235, 0.3948, 0.5318], ["O", 0.0996, 0.9644, 0.4914], ["O", 0.6232, 0.4496, 0.8064], ["O", 0.3093, 0.8743, 0.793], ["O", 0.783, 0.2365, 0.3146], ["O", 0.7448, 0.6733, 0.7606], ["O", 0.8951, 0.9653, 0.3788], ["Hf", 0.358, 0.8548, 0.9654], ["Hf", 0.8663, 0.3522, 0.4226], ["Hf", 0.072, 0.6863, 0.929], ["Tb", 0.4199, 0.5207, 0.8102], ["O", 0.4552, 0.1745, 0.8404], ["O", 0.6004, 0.8342, 0.4427], ["O", 0.0124, 0.8378, 0.8228], ["O", 0.1131, 0.6621, 0.3376], ["O", 0.9833, 0.6012, 0.7724], ["O", 0.9199, 0.9465, 0.1005], ["Hf", 0.8985, 0.7415, 0.6812], ["Hf", 0.1517, 0.2806, 0.3842], ["O", 0.4702, 0.3655, 0.6088], ["Hf", 0.6263, 0.7942, 0.8396], ["O", 0.4286, 0.7912, 0.1335], ["Tb", 0.1131, 0.0196, 0.1205], ["Tb", 0.4293, 0.4613, 0.4129], ["O", 0.2096, 0.1308, 0.2705], ["O", 0.3444, 0.935, 0.5675], ["O", 0.7551, 0.4219, 0.5412], ["O", 0.0025, 0.2318, 0.4865]]}, "structure_after_r2scan": {"lattice_angstrom": [[10.955, 0.088, 0.001], [0.088, 10.835, 0.105], [0.001, 0.105, 10.86]], "sites_fractional": [["O", 0.214, 0.6029, 0.8588], ["Hf", 0.0053, 0.8028, 0.4079], ["Hf", 0.441, 0.7585, 0.5445], ["Hf", 0.8016, 0.7972, 0.0991], ["O", 0.4063, 0.5042, 0.0232], ["O", 0.3472, 0.5794, 0.2397], ["O", 0.2893, 0.2836, 0.062], ["Hf", 0.2571, 0.4606, 0.1188], ["O", 0.7602, 0.8977, 0.9152], ["Tb", 0.7095, 0.6245, 0.3969], ["O", 0.0712, 0.1619, 0.9514], ["O", 0.15, 0.8908, 0.2821], ["Hf", 0.3203, 0.2716, 0.6313], ["O", 0.4161, 0.0193, 0.285], ["O", 0.3441, 0.7962, 0.3856], ["O", 0.2743, 0.1661, 0.4851], ["O", 0.5731, 0.5144, 0.2685], ["Tb", 0.6487, 0.3376, 0.195], ["O", 0.4979, 0.286, 0.3285], ["O", 0.5157, 0.9457, 0.8989], ["O", 0.7936, 0.1825, 0.062], ["Hf", 0.6663, 0.993, 0.5341], ["O", 0.8234, 0.4853, 0.2765], ["Hf", 0.822, 0.0687, 0.2262], ["O", 0.1458, 0.6162, 0.1123], ["Tb", 0.1571, 0.5618, 0.6657], ["Hf", 0.9371, 0.0671, 0.5403], ["O", 0.5271, 0.2054, 0.1035], ["O", 0.2709, 0.3585, 0.7902], ["Tb", 0.6555, 0.2889, 0.6626], ["O", 0.8234, 0.9215, 0.6298], ["O", 0.0604, 0.4107, 0.1154], ["O", 0.0762, 0.7472, 0.5927], ["O", 0.0109, 0.0697, 0.7042], ["Tb", 0.154, 0.9234, 0.6898], ["Hf", 0.2756, 0.1942, 0.9051], ["O", 0.917, 0.6498, 0.0356], ["O", 0.6656, 0.0323, 0.3505], ["O", 0.4731, 0.7051, 0.902], ["Hf", 0.2671, 0.9867, 0.4037], ["O", 0.7728, 0.1523, 0.5418], ["O", 0.738, 0.1523, 0.8048], ["O", 0.555, 0.8593, 0.6737], ["Hf", 0.9604, 0.2776, 0.0439], ["Hf", 0.5625, 0.9006, 0.269], ["Hf", 0.9891, 0.5634, 0.2238], ["Hf", 0.5365, 0.6127, 0.1132], ["O", 0.534, 0.61, 0.4924], ["O", 0.2808, 0.362, 0.279], ["Hf", 0.2478, 0.7367, 0.226], ["O", 0.2634, 0.1088, 0.7308], ["O", 0.0317, 0.4286, 0.3592], ["O", 0.6562, 0.7374, 0.2221], ["O", 0.19, 0.8215, 0.0404], ["O", 0.6801, 0.6919, 0.998], ["Tb", 0.6243, 0.1058, 0.9627], ["Hf", 0.433, 0.0099, 0.7312], ["O", 0.8678, 0.7059, 0.5043], ["O", 0.8983, 0.7341, 0.2593], ["O", 0.8744, 0.391, 0.9241], ["O", 0.5392, 0.1035, 0.6083], ["O", 0.3427, 0.634, 0.6438], ["O", 0.6833, 0.9591, 0.1359], ["Hf", 0.3877, 0.1983, 0.2184], ["Tb", 0.897, 0.0362, 0.8633], ["Hf", 0.7533, 0.5225, 0.9009], ["O", 0.3017, 0.0377, 0.0131], ["O", 0.6517, 0.4755, 0.0454], ["O", 0.9864, 0.1647, 0.1986], ["O", 0.2197, 0.3955, 0.5321], ["O", 0.0988, 0.9642, 0.4949], ["O", 0.6244, 0.4496, 0.7984], ["O", 0.3118, 0.8747, 0.7995], ["O", 0.7845, 0.2362, 0.3034], ["O", 0.747, 0.6753, 0.7629], ["O", 0.9001, 0.9672, 0.3756], ["Hf", 0.3593, 0.8577, 0.972], ["Hf", 0.866, 0.3498, 0.4112], ["Hf", 0.073, 0.6881, 0.9339], ["Tb", 0.4211, 0.5213, 0.8157], ["O", 0.4523, 0.173, 0.8381], ["O", 0.5933, 0.8377, 0.4438], ["O", 0.0115, 0.8397, 0.8269], ["O", 0.1089, 0.661, 0.3389], ["O", 0.9861, 0.6035, 0.7806], ["O", 0.9227, 0.946, 0.0971], ["Hf", 0.9, 0.7433, 0.6834], ["Hf", 0.1527, 0.2814, 0.3866], ["O", 0.4684, 0.3626, 0.6025], ["Hf", 0.6278, 0.7964, 0.8435], ["O", 0.4289, 0.7931, 0.1413], ["Tb", 0.1152, 0.0203, 0.1224], ["Tb", 0.4287, 0.4606, 0.4068], ["O", 0.2088, 0.1303, 0.2736], ["O", 0.3431, 0.9347, 0.5719], ["O", 0.7518, 0.4254, 0.5243], ["O", 0.0007, 0.2292, 0.4809]]}, "run_times": ["r²SCAN and HSE06 on the channel's crystal in our DFT code (4 atoms): 11 s on 16 vCPUs (Intel Xeon).", "melt, quench and vibrations of the glass with PET-MAD, 6 runs (97 atoms): 1,595 to 2,672 s each on 4 vCPUs (AMD EPYC).", "r²SCAN relaxation of the glass in our DFT code, 6 runs (97 atoms): 107 to 1,004 s each on 16 vCPUs (AMD EPYC, Intel Xeon).", "levels of the glass in our DFT code, once with HSE06 and twice with dielectric-dependent PBE0, 6 runs (97 atoms): 552 to 1,578 s each on 16 vCPUs (AMD EPYC, Intel Xeon).", "melt and quench of the insulator on the channel with PET-MAD, 10 runs (291 atoms): 1,401 to 2,386 s each on 16 vCPUs (AMD EPYC).", "r²SCAN relaxation of the stack in our DFT code, 10 runs (381 atoms): 451 to 1,040 s each on 16 vCPUs (AMD EPYC, Intel Xeon)."]}